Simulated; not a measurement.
{"material": "Ca(001) on B-ended VB₂(0001) (aluminium diboride structure)", "family": "metal films on borides", "design": {"metal": "Ca(001)", "substrate": "VB2(0001):B"}, "interface": "Ca(001) on B-ended VB₂(0001) (aluminium diboride structure)", "metal_structure": "fcc", "model": "A clean film on a clean face, at 0 K. It is strained to a common cell with at least six of its atoms to a layer, and never to a smaller one or a multiple of that, even where the two lattices match, so it usually meets the face at many different sites. The work of adhesion is the work to part them, or twice the metal's surface energy if that is less. The contact angle follows from it by the Young–Dupré equation.", "method": "r²SCAN+rVV10 with PAW at 450 eV, in the DFT code. The learned potential PET-MAD searched for the face's reconstruction and the film's placing, and DFT relaxed the lowest that it found, with the ceramic's lower half held and the film's outer layers rigid. There is no dipole correction. Each material's crystal and surface energy, and an insulator's band edges, were calculated once beforehand, and aren't among this design's timed runs.", "check_against_measurements": {"summary": "The work of adhesion was compared with published wetting, mostly read at second hand (Samsonov 1973, Passerone 2006 and 2007, and others). Nearly all is of liquid drops, whose works were divided by 0.78, the median ratio of the liquids' measured tensions to the calculated surface energies. On 18 pairs, changes were 1.21 J/m² off, against 1.36 for predicting none. All 18 were calculated to wet fully, though 13 were measured at over 90°, perhaps on oxidised faces. Each value is then twice the metal's surface energy, whatever the substrate. With one disputed pair, Cu on TiB₂, the method is no better than predicting no change. The height is unchecked. Those pairs are all on TiB₂, ZrB₂ and HfB₂, so the other borides are unchecked, as are films of Sb, Bi and compounds.", "properties": {"work of adhesion": {"bar": "missed, with an error in a change of 1.21 J/m² where at most 0.45 was allowed, and 55% of signs right where 80% were needed", "least_change_taken_as_resolved": "1.3 J/m²"}}}, "caution": "Some of these results are doubtful; see the notes after them.", "work_of_adhesion_J_per_m2": 1.1, "work_to_part_J_per_m2": 2.98, "work_to_part_before_sides_relax_J_per_m2": 3.32, "work_to_part_by_PET_MAD_J_per_m2": 2.64, "given_back_as_sides_relax_J_per_m2": {"film": 0.3, "ceramic": 0.04}, "contact_angle_degrees": 0, "metal_surface_energy_J_per_m2": 0.55, "ceramic_surface_energy_mean_of_both_faces_J_per_m2": 3.79, "first_layer_above_highest_ceramic_atom_angstrom": 2.05, "first_layer_to_nearest_ceramic_atom": {"Ca–B": {"least_angstrom": 2.5, "mean_angstrom": 2.57, "film_atoms": 6, "film_atoms_near_the_least": 6, "near_means_within_angstrom": 0.35}, "Ca–V": {"least_angstrom": 3.64, "mean_angstrom": 3.72, "film_atoms": 6, "film_atoms_near_the_least": 6, "near_means_within_angstrom": 0.35}}, "in_the_top_angstrom_of_a_cell_of_the_bare_face": "2 B", "area_angstrom2": 92.5, "film_principal_strains": [0.0357, -0.0329], "angle_as_laid_between_film_shortest_in_plane_bond_and_face_shortest_repeat_degrees": 0.0, "k_mesh": [3, 3, 1], "structure_relaxed_by_PET_MAD": {"cell_angstrom": [[-4.475, 7.751, 0.0], [-7.459, -7.751, 0.0], [0.0, 0.0, 29.286]], "elements": ["B", "B", "B", "B", "B", "B", "B", "B", "B", "B", "B", "B", "B", "B", "B", "B", "B", "B", "B", "B", "B", "B", "B", "B", "V", "V", "V", "V", "V", "V", "V", "V", "V", "V", "V", "V", "B", "B", "B", "B", "B", "B", "B", "B", "B", "B", "B", "B", "B", "B", "B", "B", "B", "B", "B", "B", "B", "B", "B", "B", "V", "V", "V", "V", "V", "V", "V", "V", "V", "V", "V", "V", "B", "B", "B", "B", "B", "B", "B", "B", "B", "B", "B", "B", "B", "B", "B", "B", "B", "B", "B", "B", "B", "B", "B", "B", "V", "V", "V", "V", "V", "V", "V", "V", "V", "V", "V", "V", "Ca", "Ca", "Ca", "Ca", "Ca", "Ca", "Ca", "Ca", "Ca", "Ca", "Ca", "Ca", "Ca", "Ca", "Ca", "Ca", "Ca", "Ca", "Ca", "Ca", "Ca", "Ca", "Ca", "Ca"], "positions_angstrom": [[-8.928, -1.724, 12.964], [-7.458, 0.84, 12.806], [-5.98, 3.421, 12.95], [-7.436, -4.31, 12.906], [-5.953, -1.718, 12.832], [-4.491, 0.87, 12.822], [-2.984, 3.439, 12.886], [-10.427, 0.865, 12.836], [-4.482, -4.324, 12.931], [-3.008, -1.705, 12.942], [-1.496, 0.9, 12.93], [-4.479, 6.041, 13.028], [-7.442, -0.859, 12.895], [-5.969, 1.707, 12.87], [-4.488, 4.299, 12.955], [-5.949, -3.449, 12.841], [-4.488, -0.85, 12.893], [-2.993, 1.744, 12.842], [-8.926, -3.457, 12.934], [-8.953, 1.712, 12.856], [-7.479, 4.29, 12.925], [-1.506, -0.827, 13.016], [-7.448, -6.009, 12.837], [-10.425, -0.857, 12.956], [-8.952, -0.012, 11.351], [-7.456, 2.588, 11.352], [-5.969, 5.174, 11.41], [-7.46, -2.588, 11.357], [-5.968, -0.004, 11.332], [-4.481, 2.598, 11.355], [-2.989, 5.176, 11.4], [-5.962, -5.167, 11.341], [-4.467, -2.583, 11.357], [-2.973, -0.002, 11.369], [-1.491, 2.592, 11.353], [-0.006, -0.011, 11.39], [-8.955, -1.725, 9.868], [-7.46, 0.861, 9.851], [-5.967, 3.453, 9.872], [-7.46, -4.305, 9.861], [-5.965, -1.724, 9.854], [-4.472, 0.864, 9.858], [-2.986, 3.451, 9.867], [-10.445, 0.857, 9.861], [-4.472, -4.305, 9.864], [-2.979, -1.721, 9.87], [-1.492, 0.861, 9.87], [-4.478, 6.029, 9.884], [-7.46, -0.865, 9.858], [-5.967, 1.726, 9.858], [-4.476, 4.313, 9.877], [-5.966, -3.444, 9.855], [-4.47, -0.861, 9.862], [-2.983, 1.726, 9.862], [-8.954, -3.442, 9.868], [-8.95, 1.72, 9.858], [-7.454, 4.311, 9.868], [-1.49, -0.862, 9.88], [-7.459, -6.032, 9.863], [-10.447, -0.864, 9.873], [-8.95, 0.0, 8.37], [-7.459, 2.584, 8.37], [-5.967, 5.167, 8.37], [-7.459, -2.584, 8.37], [-5.967, -0.0, 8.37], [-4.475, 2.584, 8.37], [-2.983, 5.167, 8.37], [-5.967, -5.167, 8.37], [-4.475, -2.584, 8.37], [-2.983, -0.0, 8.37], [-1.492, 2.584, 8.37], [0.0, 0.0, 8.37], [-8.952, -1.722, 6.822], [-7.46, 0.862, 6.822], [-5.968, 3.446, 6.822], [-7.46, -4.306, 6.822], [-5.968, -1.722, 6.822], [-4.477, 0.862, 6.822], [-2.985, 3.446, 6.822], [-10.444, 0.862, 6.822], [-4.477, -4.306, 6.822], [-2.985, -1.722, 6.822], [-1.493, 0.862, 6.822], [-4.477, 6.029, 6.822], [-7.46, -0.861, 6.821], [-5.968, 1.723, 6.821], [-4.476, 4.307, 6.821], [-5.968, -3.444, 6.821], [-4.476, -0.861, 6.821], [-2.985, 1.723, 6.821], [-8.952, -3.444, 6.821], [-8.952, 1.723, 6.821], [-7.46, 4.307, 6.821], [-1.493, -0.861, 6.821], [-7.46, -6.028, 6.821], [-10.443, -0.861, 6.821], [-8.952, 0.001, 5.5], [-7.461, 2.584, 5.5], [-5.969, 5.168, 5.5], [-7.461, -2.583, 5.5], [-5.969, 0.001, 5.5], [-4.477, 2.584, 5.5], [-2.985, 5.168, 5.5], [-5.969, -5.167, 5.5], [-4.477, -2.583, 5.5], [-2.985, 0.001, 5.5], [-1.494, 2.584, 5.5], [-0.002, 0.001, 5.5], [-1.759, -2.625, 15.002], [-7.515, 2.031, 14.953], [-7.056, -2.555, 14.933], [-7.168, -7.268, 14.997], [-10.399, -2.831, 14.99], [-3.317, 0.416, 14.971], [-1.033, -0.913, 18.308], [-5.251, 2.944, 18.173], [-5.033, -0.889, 18.174], [-4.82, -4.697, 18.171], [-8.984, -0.818, 18.132], [-8.76, -4.795, 18.112], [-2.908, -2.815, 21.012], [-7.134, 1.06, 21.012], [-6.886, -2.815, 21.012], [-6.637, -6.691, 21.012], [-10.863, -2.815, 21.012], [-3.156, 1.06, 21.012], [-1.043, -0.877, 23.786], [-5.27, 2.998, 23.786], [-5.021, -0.877, 23.786], [-4.772, -4.753, 23.786], [-8.999, -0.877, 23.786], [-8.75, -4.753, 23.786]]}, "structure_relaxed_by_DFT": {"cell_angstrom": [[-4.475, 7.751, 0.0], [-7.459, -7.751, 0.0], [0.0, 0.0, 29.286]], "elements": ["B", "B", "B", "B", "B", "B", "B", "B", "B", "B", "B", "B", "B", "B", "B", "B", "B", "B", "B", "B", "B", "B", "B", "B", "V", "V", "V", "V", "V", "V", "V", "V", "V", "V", "V", "V", "B", "B", "B", "B", "B", "B", "B", "B", "B", "B", "B", "B", "B", "B", "B", "B", "B", "B", "B", "B", "B", "B", "B", "B", "V", "V", "V", "V", "V", "V", "V", "V", "V", "V", "V", "V", "B", "B", "B", "B", "B", "B", "B", "B", "B", "B", "B", "B", "B", "B", "B", "B", "B", "B", "B", "B", "B", "B", "B", "B", "V", "V", "V", "V", "V", "V", "V", "V", "V", "V", "V", "V", "Ca", "Ca", "Ca", "Ca", "Ca", "Ca", "Ca", "Ca", "Ca", "Ca", "Ca", "Ca", "Ca", "Ca", "Ca", "Ca", "Ca", "Ca", "Ca", "Ca", "Ca", "Ca", "Ca", "Ca"], "positions_angstrom": [[-8.929, -1.724, 12.949], [-7.456, 0.84, 12.789], [-5.981, 3.419, 12.933], [-7.439, -4.309, 12.903], [-5.955, -1.718, 12.825], [-4.489, 0.866, 12.816], [-2.981, 3.438, 12.869], [-10.43, 0.866, 12.83], [-4.48, -4.326, 12.925], [-3.008, -1.707, 12.904], [-1.494, 0.893, 12.922], [-4.479, 6.036, 12.997], [-7.442, -0.863, 12.895], [-5.97, 1.704, 12.863], [-4.487, 4.294, 12.936], [-5.952, -3.453, 12.828], [-4.488, -0.848, 12.901], [-2.989, 1.737, 12.832], [-8.927, -3.456, 12.914], [-8.952, 1.712, 12.851], [-7.48, 4.29, 12.895], [-1.507, -0.832, 12.975], [-7.451, -6.014, 12.83], [-10.428, -0.857, 12.941], [-8.955, -0.015, 11.353], [-7.457, 2.586, 11.348], [-5.971, 5.172, 11.395], [-7.456, -2.585, 11.353], [-5.967, -0.005, 11.331], [-4.478, 2.594, 11.357], [-2.988, 5.17, 11.389], [-5.964, -5.167, 11.343], [-4.468, -2.586, 11.358], [-2.978, -0.001, 11.359], [-1.493, 2.589, 11.354], [-0.001, -0.008, 11.381], [-8.955, -1.726, 9.87], [-7.46, 0.859, 9.855], [-5.966, 3.451, 9.872], [-7.46, -4.307, 9.865], [-5.965, -1.725, 9.857], [-4.473, 0.863, 9.859], [-2.986, 3.449, 9.869], [-10.444, 0.856, 9.865], [-4.472, -4.306, 9.865], [-2.979, -1.722, 9.87], [-1.491, 0.86, 9.872], [-4.477, 6.028, 9.882], [-7.46, -0.865, 9.861], [-5.966, 1.725, 9.861], [-4.476, 4.311, 9.876], [-5.965, -3.446, 9.858], [-4.471, -0.862, 9.864], [-2.982, 1.725, 9.864], [-8.954, -3.444, 9.869], [-8.951, 1.719, 9.861], [-7.455, 4.309, 9.868], [-1.49, -0.863, 9.878], [-7.459, -6.032, 9.865], [-10.446, -0.866, 9.874], [-8.95, 0.0, 8.37], [-7.459, 2.584, 8.37], [-5.967, 5.167, 8.37], [-7.459, -2.584, 8.37], [-5.967, 0.0, 8.37], [-4.475, 2.584, 8.37], [-2.983, 5.167, 8.37], [-5.967, -5.167, 8.37], [-4.475, -2.584, 8.37], [-2.983, 0.0, 8.37], [-1.492, 2.584, 8.37], [0.0, 0.0, 8.37], [-8.952, -1.722, 6.822], [-7.46, 0.862, 6.822], [-5.968, 3.446, 6.822], [-7.46, -4.306, 6.822], [-5.968, -1.722, 6.822], [-4.477, 0.862, 6.822], [-2.985, 3.446, 6.822], [-10.444, 0.862, 6.822], [-4.477, -4.306, 6.822], [-2.985, -1.722, 6.822], [-1.493, 0.862, 6.822], [-4.477, 6.029, 6.822], [-7.46, -0.861, 6.821], [-5.968, 1.723, 6.821], [-4.476, 4.307, 6.821], [-5.968, -3.444, 6.821], [-4.476, -0.861, 6.821], [-2.985, 1.723, 6.821], [-8.952, -3.444, 6.821], [-8.952, 1.723, 6.821], [-7.46, 4.307, 6.821], [-1.493, -0.861, 6.821], [-7.46, -6.028, 6.821], [-10.443, -0.861, 6.821], [-8.952, 0.001, 5.5], [-7.461, 2.584, 5.5], [-5.969, 5.168, 5.5], [-7.461, -2.583, 5.5], [-5.969, 0.001, 5.5], [-4.477, 2.584, 5.5], [-2.985, 5.168, 5.5], [-5.969, -5.167, 5.5], [-4.477, -2.583, 5.5], [-2.985, 0.001, 5.5], [-1.494, 2.584, 5.5], [-0.002, 0.001, 5.5], [-1.796, -2.618, 15.025], [-7.526, 1.923, 15.043], [-6.942, -2.584, 15.041], [-7.122, -7.176, 15.096], [-10.391, -2.851, 15.037], [-3.348, 0.51, 15.067], [-1.066, -0.897, 18.298], [-5.227, 2.995, 18.19], [-5.052, -0.869, 18.249], [-4.812, -4.677, 18.216], [-9.029, -0.835, 18.156], [-8.739, -4.779, 18.154], [-2.917, -2.808, 21.032], [-7.144, 1.068, 21.032], [-6.895, -2.808, 21.032], [-6.646, -6.684, 21.032], [-10.873, -2.808, 21.032], [-3.166, 1.068, 21.032], [-1.052, -0.87, 23.806], [-5.279, 3.005, 23.806], [-5.03, -0.87, 23.806], [-4.782, -4.746, 23.806], [-9.008, -0.87, 23.806], [-8.76, -4.746, 23.806]]}, "work_of_adhesion_is_capped": "The calculated work to part is larger than the metal's own work of cohesion, so the work of adhesion is the latter. The work to part is the interface's, and a margin of under about 0.1 J/m² doesn't settle which would break first.", "notes_on_the_results": {"warnings": ["The first layer's atoms have moved sideways against one another by 0.7 Å in rms, so that layer has turned or rearranged under the rest of the film, and the results are for that structure. In PET-MAD this placing takes 2.64 J/m² to part, against a median of 2.63 for all 16."]}, "run_times": ["search of a film's placings with PET-MAD (132 atoms): 120 s on 16 vCPUs (AMD EPYC).", "r²SCAN+rVV10 relaxation of a slab, 5 runs (24 to 132 atoms): 31 to 296 s each on 16 vCPUs (AMD EPYC, Intel Xeon)."]}